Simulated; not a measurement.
{"formula": "BaHfN2", "space_group": "P4/nmm", "property": "surface energy and band edges", "of": {"face": "(1 0 1)", "termination": "Ba, with N at 0.56 Å beneath it as cut"}, "method": {"name": "r²SCAN on a slab, with HSE06 for the band edges that are marked so", "program": "dft", "known_error": "In our tests on ten faces, ionisation energies were on average 0.4 eV off in HSE06 and 0.8 in r²SCAN, and up to 1.1 and 1.7 too low (MgO), and seven faces' affinities 0.3 and 0.4 eV off on average, and up to 0.9 and 1.2; the surface energy is untested."}, "notes": ["The band edges are the crystal's own, and leave out the face's states in the gap.", "The cut breaks 10.3 Ba–N (2.93 Å) and 5.2 Hf–N (2.19 Å) bonds per nm², for the two new faces together.", "The slab is bare and stoichiometric. A learned potential (PET-OMat) chose its cut and starting positions, from which r²SCAN relaxed it, with its middle held. A reconstruction may have been missed.", "The values leave out spin–orbit coupling.", "The remaining notes are on the crystal's structure and ground state.", "The gap in r²SCAN is typically 20 to 30% too narrow, by our tests."], "caution": "Some of these results are doubtful; see the notes after them.", "structure": {"origin_choice": 2, "cell": {"a": 4.132, "c": 8.394}, "sites": [["Ba", "2c", 0.25, 0.25, 0.3486], ["Hf", "2c", 0.25, 0.25, 0.9145], ["N", "2a", 0.75, 0.25, 0], ["N", "2c", 0.25, 0.25, 0.679]], "relaxed_in": "r²SCAN", "starting_structure": "a calculated one from the Materials Project", "slab": {"atoms": 40, "thickness_A": 18.5, "surface_cell": {"a": 4.13, "b": 9.36, "gamma": 90.0}}}, "values": {"surface_energy_J_per_m2": 1.23, "ionisation_energy_eV": 2.65, "electron_affinity_eV": 0.98, "ionisation_energy_hse06_eV": 2.96, "electron_affinity_hse06_eV": 0.68, "gap_at_face_eV": 1.46, "empty_surface_states_below_conduction_bottom_eV": 0.21, "tensile_surface_stress_averaged_over_directions_N_per_m": 2.1, "outer_atoms_move_out_from_slab_middle_A": {"Ba": -0.21}}, "ground_state": {"method": "r²SCAN", "program": "dft", "energy_above_hull_meV_per_atom": 0, "magnetic_order": "none"}, "notes_on_the_results": {"notes": ["The lowest of the face's empty states lies only 1.19 eV under the vacuum level, and so may reach well outside the face."]}, "run_times": {"this_property": ["The learned potential PET-OMat, first guess at the structure, which DFT may not use (8 atoms): 11 s on 4 vCPUs (Intel Xeon).", "The learned potential PET-OMat, screening and relaxations of candidate slabs, 3 runs (at most 128 atoms): from 26 s (1 face) to 2.2 min (13 faces) on 16 vCPUs (AMD EPYC), summing to 3.5 min.", "r²SCAN relaxation in a fixed cell (16 atoms, 16 k-points, cell with vacuum, 4 steps): 11 s on 4 vCPUs (Intel Xeon 6975P-C).", "r²SCAN relaxation in a fixed cell, 5 runs (cell with vacuum): from 10 s (24 atoms, 16 k-points, 2 steps) to 34 s (40 atoms, 8 k-points, 8 steps) on 16 vCPUs (AMD EPYC), summing to 1.9 min.", "r²SCAN single point, 10 runs: from 8 s (8 atoms, 75 k-points) to 39 s (24 atoms, 15 k-points, cell with vacuum) on 4 vCPUs, summing to 3.4 min.", "r²SCAN single point, 2 runs (40 atoms, 15 k-points, cell with vacuum): 17 to 21 s each on 16 vCPUs (AMD EPYC).", "r²SCAN single point with band energies, 3 runs (cell with vacuum): from 19 s (24 atoms, 25 k-points, bands at 23 k-points) to 36 s (40 atoms, 15 k-points, bands at 21 k-points) on 16 vCPUs (AMD EPYC), summing to 89 s.", "r²SCAN single point with band energies, 2 runs (8 atoms, bands at 1 k-point): 8 s (75 k-points) and 9 s (64 k-points) on 4 vCPUs (AMD EPYC).", "HSE06 single point with band energies (8 atoms, 64 k-points, bands at 1 k-point): 13 s on 16 vCPUs (AMD EPYC).", "HSE06 single point, 3 runs (cell with vacuum): from 39 s (16 atoms, 9 k-points) to 4.1 min (24 atoms, 6 k-points) on 16 vCPUs (AMD EPYC), summing to 8.0 min.", "Together these used 4.4 vCPU-hours.", "These runs were for 3 cuts of its faces together."]}}